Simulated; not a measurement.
{"formula": "Ba3Bi2O8", "space_group": "R-3m", "property": "phonon spectrum", "method": {"name": "harmonic phonons by finite displacements in r²SCAN", "program": "Our DFT code for the forces and phonopy 4.13 for the interpolation, with our own scripts for the force constants and sums", "known_error": "In our tests of r²SCAN, 11 of 136 crystals with a measured structure had an imaginary mode, and in 7 crystals whose lowest mode was at 20i to 73i cm⁻¹, VASP's lay within 9 cm⁻¹ of it."}, "notes": ["The force constants are from frozen waves at 4 distinct wavevectors, on a superlattice that is at least 12 Å across.", "The LO–TO splitting is from Born charges and ε∞ found by perturbation theory in our DFT code with r²SCAN.", "The optical frequencies at Γ are without the shift of the longitudinal modes.", "The zone's boundary is listed only where a wave doubles the cell.", "The dispersion's lines are in the reciprocal axes of the conventional cell, and run from Γ up to the wave that doubles the primitive cell. A point with * is interpolated, which is least sure for the lowest branches, and can make a real mode imaginary. At ζ = 0 the longitudinal modes have their shift for that direction.", "A negative frequency is an imaginary one.", "Wavevectors q are in the reciprocal axes of the conventional cell.", "The vibrations are calculated without spin–orbit coupling, which can shift them with such heavy atoms.", "The remaining notes are on the crystal's structure and ground state.", "The gap in r²SCAN is typically 20 to 30% too narrow, by our tests."], "caution": "Some of these results are doubtful; see the notes after them.", "structure": {"cell": {"a": 6.215, "c": 21.662}, "sites": [["Ba", "3a", 0, 0, 0], ["Ba", "6c", 0, 0, 0.199], ["Bi", "6c", 0, 0, 0.406], ["O", "6c", 0, 0, 0.3144], ["O", "18h", 0.1579, 0.8421, 0.1024]], "relaxed_in": "r²SCAN", "starting_structure": "a calculated one from the Open Quantum Materials Database"}, "values": {"has_imaginary_modes": true, "most_imaginary_frequency_cm-1": -84, "most_imaginary_at": "q = (0, 0, 3/2)", "highest_frequency_cm-1": 715, "optical_frequencies_at_gamma_cm-1": [-82, -63, -63, -11, 38, 38, 65, 65, 75, 75, 75, 105, 114, 114, 127, 127, 143, 154, 183, 183, 198, 198, 212, 241, 241, 255, 255, 343, 614, 614, 615, 615, 639, 645, 678, 685], "highest_longitudinal_frequency_at_gamma_cm-1": 714, "frequencies_at_zone_boundary_cm-1": {"q = (0, 0, 3/2)": [-84, -80, -80, -34, -34, 10, 35, 35, 70, 70, 84, 84, 91, 91, 92, 101, 107, 120, 120, 125, 135, 197, 197, 212, 212, 228, 228, 258, 258, 330, 337, 612, 612, 616, 616, 662, 666, 675, 715], "q = (0, 1/2, 1)": [-60, -53, 17, 28, 32, 46, 56, 59, 78, 79, 84, 86, 99, 105, 108, 112, 118, 125, 127, 141, 144, 173, 191, 207, 218, 225, 237, 254, 276, 285, 321, 616, 617, 632, 637, 660, 667, 681, 684], "q = (1/2, 0, 1/2)": [-36, -34, -7, 30, 41, 48, 51, 56, 67, 74, 76, 84, 88, 98, 112, 123, 124, 129, 136, 139, 145, 168, 183, 189, 212, 247, 248, 254, 256, 301, 312, 616, 618, 635, 638, 648, 663, 677, 688]}, "dispersion_cm-1": {"(ζ, 0, 0)": {"ζ = 0": [-82, -63, -36, -11, 0, 0, 0, 38, 65, 65, 75, 75, 75, 105, 114, 114, 119, 127, 134, 143, 154, 183, 198, 198, 212, 240, 241, 241, 255, 256, 343, 614, 614, 615, 639, 645, 669, 678, 685], "ζ = 3/4*": [-69, -57, -25, 17, 41, 44, 53, 53, 63, 68, 83, 86, 88, 92, 96, 98, 106, 124, 126, 137, 138, 191, 192, 194, 213, 231, 241, 256, 263, 307, 328, 614, 617, 623, 630, 657, 665, 675, 700], "ζ = 1*": [-83, -77, -77, -27, -27, 7, 31, 31, 69, 69, 73, 83, 83, 90, 96, 96, 111, 122, 122, 135, 141, 193, 193, 208, 208, 232, 232, 258, 258, 325, 340, 613, 613, 616, 616, 655, 670, 676, 714], "ζ = 3/2": [-60, -53, 17, 28, 32, 46, 56, 59, 78, 79, 84, 86, 99, 105, 108, 112, 118, 125, 127, 141, 144, 173, 191, 207, 218, 225, 237, 254, 276, 285, 321, 616, 617, 632, 637, 660, 667, 681, 684]}, "(ζ, ζ, 0)": {"ζ = 0": [-82, -63, -36, -11, 0, 0, 0, 38, 65, 65, 75, 75, 75, 105, 114, 114, 119, 127, 134, 143, 154, 183, 198, 198, 212, 240, 241, 241, 255, 256, 343, 614, 614, 615, 639, 645, 669, 678, 685], "ζ = 1/3*": [-48, -34, 21, 38, 50, 53, 60, 71, 73, 76, 76, 80, 92, 96, 99, 104, 121, 128, 138, 142, 161, 178, 184, 188, 217, 236, 246, 248, 266, 300, 310, 618, 618, 636, 637, 658, 664, 679, 682], "ζ = 1/2": [-60, -53, 17, 28, 32, 46, 56, 59, 78, 79, 84, 86, 99, 105, 108, 112, 118, 125, 127, 141, 144, 173, 191, 207, 218, 225, 237, 254, 276, 285, 321, 616, 617, 632, 637, 660, 667, 681, 684]}, "(0, 0, ζ)": {"ζ = 0": [-82, -63, -63, -11, 0, 0, 0, 38, 38, 65, 65, 75, 75, 75, 107, 114, 114, 127, 127, 143, 158, 183, 183, 198, 198, 241, 241, 255, 255, 316, 343, 614, 614, 615, 615, 645, 670, 678, 714], "ζ = 3/4*": [-83, -72, -72, -17, -17, -3, 29, 29, 57, 68, 68, 81, 81, 83, 102, 102, 110, 124, 124, 138, 147, 190, 190, 205, 205, 235, 235, 257, 257, 321, 342, 613, 613, 616, 616, 651, 671, 676, 714], "ζ = 3/2": [-84, -80, -80, -34, -34, 10, 35, 35, 70, 70, 84, 84, 91, 91, 92, 101, 107, 120, 120, 125, 135, 197, 197, 212, 212, 228, 228, 258, 258, 330, 337, 612, 612, 616, 616, 662, 666, 675, 715]}}, "density_of_states": {"bin_width_cm-1": 40, "percent_of_modes": [7, 15, 15, 10, 7, 6, 8, 3, 2, 0, 0, 0, 0, 0, 0, 10, 7, 3], "percent_imaginary": 6.3}, "mean_frequency_cm-1": null, "zero_point_energy_meV_per_atom": null, "vibrational_entropy_J_per_K_mol_atoms": null, "isochoric_heat_capacity_J_per_K_mol_atoms": null}, "ground_state": {"method": "r²SCAN", "program": "our DFT code", "energy_above_hull_meV_per_atom": 99, "magnetic_order": "none"}, "notes_on_the_results": {"notes": ["There are imaginary modes at 4 of the 4 wavevectors that were calculated. The lowest calculated mode is 84i cm⁻¹ at q = (0, 0, 3/2). It has 100% of its kinetic energy on O, and moves the atoms mostly perpendicular to c. O moves furthest. So the crystal would distort at 0 K, unless zero-point motion prevents it. Heat can make such a structure stable, which harmonic phonons can't show.", "The sums over the modes don't count as values, since they need every mode to be real. With every imaginary mode, which is 6.3% of all, taken as a real one of the same size, the sums over the zone give a mean frequency of 238 cm⁻¹, a zero-point energy of 44.2 meV per atom, and at 298 K an entropy of 34.9 and a heat capacity of 21.3 J/(K·mol of atoms). The lowest gap in the spectrum runs from 161 to 168 cm⁻¹."]}, "run_times": {"this_property": ["Our DFT code, r²SCAN single point (13 atoms, 128 k-points): 14 s on 4 vCPUs (AMD EPYC).", "Our DFT code, r²SCAN single point, 44 runs: from 10 s (13 atoms, 128 k-points) to 27 s (26 atoms, 64 k-points) on 16 vCPUs (AMD EPYC), summing to 13 min.", "Our DFT code, r²SCAN DFPT permittivity and Born charges with their ground state (13 atoms, 108 k-points, further k-points of its own for the field's response): 29 s on 16 vCPUs (AMD EPYC).", "phonopy, phonon spectrum and thermal properties from given force constants (13 atoms): 7 s on 4 vCPUs (Intel Xeon).", "phonopy, phonon density of states from given force constants (13 atoms): 3 s on 4 vCPUs (Intel Xeon).", "phonopy, phonon dispersion from given force constants (13 atoms): 2 s on 4 vCPUs (Intel Xeon).", "Together these used 3.7 vCPU-hours."]}}